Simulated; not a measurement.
{"formula": "Cs2HfIBr5", "space_group": "I4mm", "property": "band gap", "method": {"name": "HSE06, without phonons or spin–orbit coupling, but for the values that name the coupling", "program": "dft", "known_error": "In our tests on 150 semiconductors to which it gave 1 to 4 eV, HSE06 missed the measured gap by 0.3 eV on average, and was up to about 1 eV too narrow in ionic ones."}, "notes": ["The change that spin–orbit coupling makes to the gap is from HSE06 made self-consistent with it.", "In our tests on 16 gaps under 4 eV, HSE06 with the coupling was 0.2 eV narrower than measured on average, and it can be 1 eV narrower in an ionic crystal.", "Coordinates of k are in the reciprocal axes of the conventional cell."], "values": {"band_gap_eV": 3.73, "gap_type": "direct", "valence_top_at": "Γ", "conduction_bottom_at": "Γ", "least_direct_gap_eV": 3.73, "band_gap_with_spin_orbit_eV": 3.41, "least_direct_gap_with_spin_orbit_eV": 3.41}, "structure": {"cell": {"a": 7.741, "c": 10.916}, "sites": [["Cs", "4b", 0, 0.5, 0], ["Hf", "2a", 0, 0, 0.2472], ["I", "2a", 0, 0, 0.5091], ["Br", "2a", 0, 0, 0.0084], ["Br", "8c", 0.2384, 0.2384, 0.2513]], "relaxed_in": "r²SCAN+rVV10", "starting_structure": "a calculated one from the Alexandria database"}, "ground_state": {"method": "r²SCAN+rVV10", "program": "dft", "energy_above_hull_meV_per_atom": 7, "band_gap_eV": 3.02, "band_gap_with_spin_orbit_eV": 2.73, "magnetic_order": "none"}, "notes_on_the_results": {"notes": ["The conduction bands are as low at the zone-boundary point k = (0.5, 0.5, 0), to within 0.01 eV."]}, "run_times": {"this_property": ["HSE06 single point with band energies (9 atoms, 16 k-points, bands at 4 k-points): 13 s on 16 vCPUs (AMD EPYC).", "HSE06 single point (9 atoms, 16 k-points): 7 s on 16 vCPUs (AMD EPYC).", "HSE06+SOC single point (9 atoms, 16 k-points): 38 s on 16 vCPUs (AMD EPYC).", "Together these used 15 vCPU-minutes."]}}